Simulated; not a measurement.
{"fragment": "cyclo[C(C(CH)(CH3))CHCHC(CH2)CHCH]", "formula": "C10H10", "face": "Ru(10-11)", "about": "Part of a network of reactions for the thermal atomic layer deposition of Ru on itself. The slab was cut from the crystal at rev-vdW-DF2's lattice (a = 2.711, c = 4.276 Å), and is 6.5 Å thick, with its lowest 50% of atoms held. In rev-vdW-DF2 its surface energy is 10% above that of the lowest face that was tried, (0001). In rev-vdW-DF2's tests of this slab with Cl, CO and an adatom, a finer k-mesh than the energies' moved an energy of adsorption by up to 0.02 eV (1.0%), a wider cell (where the site was the same) by 0.008 eV (0.4%), and more held layers by 0.09 eV (4.8%), where the percentages are of those energies' mean size.", "method": "Plane-wave PAW DFT. rev-vdW-DF2 made the structures and vibrations, from starts that learned potentials proposed, and r²SCAN+rVV10, optB88-vdW and RPBE are single points on those structures. optB88-vdW is close kin to rev-vdW-DF2, so their agreement shows little, and RPBE has no dispersion, so it binds large fragments too weakly. A star marks what is adsorbed. Each fragment is alone in its cell on a clean face, where a film that grows is crowded and rough. Energies are electronic, with no zero-point energy unless they say so. The slab is Ru96, with its lowest 48 atoms held, in a cell of 1.59 nm² by 25 Å, with a dipole correction. Its k-mesh is 2×2 shifted for structures and 2×2 shifted for energies, which are extrapolated from a Gaussian smearing of 0.2 eV. Each energy had a search for lower electronic states. rev-vdW-DF2's also tested for a magnet, and the other methods have spin only where it found one. Free molecules and solids were relaxed in rev-vdW-DF2 too, in cells and meshes of their own, and each method has one cutoff for them and the slab. Atoms count as bonded within 1.22 times the sum of their covalent radii plus 0.1 Å, and hollows of different stacking aren't told apart. Wavenumbers are with the slab held still, so by the reduced mass the stretch of a bond to one of its atoms is too low, by up to about half where that atom is much the lighter.", "search": "The learned potential PET-MAD relaxed 112 starts, which were made by docking it at random sites. It then tried 96 changes to the lowest. Another learned potential relaxed 144 more starts. DFT relaxed 4 of the proposed structures.", "known_errors": ["Against 9 binding energies of H, O and small molecules on Ru, Rh and Ir, derived from measurements, the mean absolute error was 0.33 eV (29% of the mean size) in rev-vdW-DF2, 0.49 (43%) in r²SCAN+rVV10, 0.33 (29%) in optB88-vdW and 0.29 (25%) in RPBE. In rev-vdW-DF2, all of them were too strong. RPBE's error is mostly that of NH₃ and two alkanes, which it binds too weakly or not at all. In rev-vdW-DF2, 7 differences between them of over 0.2 eV (0.61 on average) were 25% off, and 100% had the right sign. So rev-vdW-DF2 missed our pass mark (0.2 eV and 25%, with differences under 50% off and 85% right in sign). Trends between faces are barely tested. No measured case had a halogen, a precursor or a large ligand, or was on Mo or a compound.", "A random 75 early fragments were searched again, about three times as hard and from another seed. In rev-vdW-DF2 that found a state over 0.1 eV lower (3% of a mean formation energy) in 6 of them, by at most 0.8 eV. The larger ones among them had had about 50 to 65 starts on PET-MAD, where later ones have 112."], "first_starts_that_became_something_else_on_PET-MAD": {"cyclo[C(C(CH)(CH3))CCHC(CH2)CHCH]* + H*": 11, "cyclo[C(C(CH)(CH3))CHCC(CH2)CHCH]* + H*": 6, "[CH2][C]1[CH][CH][C]2([CH][CH]1)[CH][C]2[CH3]*": 2, "cyclo[C(C(CH)(CH3))CHCHC(CH)CHCH]* + H*": 2, "others": 9}, "formation_energy_eV": {"reaction": "10 CH4(g) → cyclo[C(C(CH)(CH3))CHCHC(CH2)CHCH]* + 15 H2(g)", "rev-vdW-DF2": 6.35, "r²SCAN+rVV10": 7.26, "optB88-vdW": 6.6, "RPBE": 10.29, "range": "3.94 eV, 52% of their mean size (0.91 eV without RPBE)", "signs": "agree"}, "in_rev-vdW-DF2": {"bonded": "C to 3 Ru; C to 1 Ru (×8)", "bonds_to_the_slab_Å": {"C1–Ru(s)": [2.04, 2.17, 2.47], "C3–Ru(s)": [2.21], "C8–Ru(s)": [2.13], "C9–Ru(s)": [2.4], "C11–Ru(s)": [2.21], "C13–Ru(s)": [2.26], "C14–Ru(s)": [2.19], "C17–Ru(s)": [2.19], "C19–Ru(s)": [2.42]}, "own_bonds_Å": {"C1–C3": 1.44, "C3–C4": 1.52, "C3–C8": 1.5, "C8–C9": 1.46, "C9–C11": 1.43, "C11–C13": 1.47, "C13–C14": 1.43, "C13–C17": 1.47, "C8–C19": 1.46, "C17–C19": 1.45}, "bader_charge_e": -0.9, "bader_charges_e": {"C1": -0.38, "C3": -0.07, "C4": 0.03, "C8": -0.09, "C9": -0.1, "C11": -0.11, "C13": -0.07, "C14": -0.14, "C17": -0.11, "C19": -0.15}, "work_function_eV": {"clean": 5.2, "with_it": 4.41}, "d_band_centre_of_the_bonded_atoms_when_clean_eV": -1.38, "largest_move_of_a_slab_atom_Å": 0.13, "wavenumbers_cm-1": "80 108 110 168 177 225 278 290 316 335 343 359 405 447 459 505 555 565 579 634 663 699 716 728 749 768 824 849 886 902 926 953 980 1002 1036 1057 1086 1177 1216 1231 1259 1275 1319 1342 1351 1364 1408 1422 1432 1444 2746 2747 2905 2988 3007 3022 3028 3044 3061 3088", "poses_and_their_eV_above_it_on_the_structures_mesh": [["C to 3 Ru; C to 1 Ru (×8)", 0.0], ["C to 2 Ru; C to 1 Ru (×8)", 0.14], ["C to 3 Ru; C to 1 Ru (×8)", 0.17]], "structure_Å": "C1 0.00 0.00 1.46; H2 0.86 0.40 2.06; C3 -0.68 -1.13 2.04; C4 -0.09 -1.81 3.26; H5 -0.52 -1.36 4.18; H6 1.00 -1.69 3.29; H7 -0.31 -2.89 3.29; C8 -2.16 -1.30 1.81; C9 -3.09 -0.19 1.98; H10 -2.65 0.76 2.31; C11 -4.50 -0.39 2.13; H12 -5.07 0.36 2.68; C13 -5.06 -1.74 2.06; C14 -6.46 -1.95 2.27; H15 -7.05 -1.13 2.70; H16 -6.80 -2.95 2.56; C17 -4.15 -2.88 1.91; H18 -4.46 -3.83 2.37; C19 -2.73 -2.64 1.79; H20 -2.06 -3.48 2.11; Ru(s) -0.64 0.83 -0.28; Ru(s) 1.95 0.46 0.03; Ru(s) 0.22 -1.67 0.09; Ru(s) -2.38 -1.24 -0.30; Ru(s) -4.42 0.46 0.09; Ru(s) -6.21 -1.69 0.11; Ru(s) -4.15 -3.33 -0.23; Ru(s) -1.53 -3.79 0.02"}, "run_times": ["a search for a fragment's poses with the learned potential PET-MAD (116 atoms): 1,068 s on 16 vCPUs (AMD EPYC).", "relaxations with a learned potential, and not DFT (116 atoms): 39 s on one shared H100.", "rev-vdW-DF2 relaxation of a slab, 5 runs (96 to 116 atoms): 107 to 689 s each on 16 vCPUs (AMD EPYC, Intel Xeon).", "rev-vdW-DF2 single point on a slab, with a search for lower electronic states, 3 runs (96 to 116 atoms): 45 to 1,067 s each on 16 vCPUs (AMD EPYC, Intel Xeon).", "r²SCAN+rVV10 single point on a slab, with a search for lower electronic states, 2 runs (96 to 116 atoms): 422 to 578 s each on 16 vCPUs (Intel Xeon).", "optB88-vdW single point on a slab, with a search for lower electronic states, 2 runs (96 to 116 atoms): 58 to 266 s each on 16 vCPUs (AMD EPYC, Intel Xeon).", "RPBE single point on a slab, with a search for lower electronic states, 2 runs (96 to 116 atoms): 39 to 54 s each on 16 vCPUs (AMD EPYC).", "rev-vdW-DF2 force constants of an adsorbate by finite differences in the DFT code, 4 runs (116 atoms): 1,304 to 2,109 s each on 16 vCPUs (AMD EPYC, Intel Xeon)."]}